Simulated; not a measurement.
{"formula": "Mn3SbO8", "space_group": "P6_3mc", "property": "plasma frequency and Fermi velocity", "method": {"name": "r²SCAN+U (U = 1.7 eV on Mn)", "program": "The DFT code and BoltzTraP2 26.3.1", "known_error": "In our tests on 28 metals, its plasma frequencies missed the measured ones by 13% in the median and were mostly too high, most of all in the magnets Fe and FeSn, at 1.7 and 2.6 times the measured."}, "notes": ["BoltzTraP2 interpolated the bands from 448 irreducible k-points. The sums over the Fermi surface are at 300 K, without spin–orbit coupling. The plasma frequency is Drude's, unscreened. All electrons are taken to have one mean free path λ, which isn't calculated. Correlations that make electrons heavier are left out.", "These figures depend on the U, and this method can leave a real Mott insulator metallic.", "These are the figures of the magnetic order that is given, and can change much with that order.", "The remaining notes are on the crystal's structure and ground state.", "r²SCAN+U can choose the wrong magnetic order, or give one to a crystal that really has none."], "caution": "The crystal's structure or ground state is in some doubt; see the notes after the results.", "values": {"plasma_frequency_eV": 1.27, "rms_fermi_velocity_1e5_m_per_s": 1.77, "resistivity_times_mean_free_path_1e-16_ohm_m2": 56.0, "lowest_plasma_frequency_eV": 1.19, "highest_plasma_frequency_eV": 1.31, "resistivity_times_mean_free_path_along_best_axis_1e-16_ohm_m2": 52.2, "resistivity_times_mean_free_path_along_worst_axis_1e-16_ohm_m2": 65.8, "spin_polarisation_of_current_percent": 100}, "structure": {"cell": {"a": 5.798, "c": 9.207}, "sites": [["Mn", "6c", 0.1676, 0.8324, 0], ["Sb", "2b", "1/3", "2/3", 0.277], ["O", "2a", 0, 0, 0.0951], ["O", "2b", "1/3", "2/3", 0.8999], ["O", "6c", 0.1664, 0.8336, 0.3888], ["O", "6c", 0.4814, 0.5186, 0.1269]], "relaxed_in": "r²SCAN+U (U = 1.7 eV on Mn)", "starting_structure": "a calculated one from the Alexandria database"}, "ground_state": {"method": "r²SCAN+U", "program": "dft", "energy_above_hull_meV_per_atom": 95, "magnetic_order": "ferromagnetic"}, "notes_on_the_results": {"notes": ["The plasma frequency is 1.31 eV in the ab plane and 1.19 along c, with a root mean square of 1.27.", "The resistivity times λ is 52.2 × 10⁻¹⁶ Ω m² in the ab plane and 65.8 along c, with a harmonic mean of 56.0.", "The mean plasma frequency is 1.27 eV for the majority spin and 0.00 eV for the minority spin, which add in squares. In these sums the two spins have 0.22 and 0.00 states per eV and atom. With one relaxation time, the current's spin polarisation is 100%, in favour of the majority spin.", "The remaining notes are on the crystal's structure and ground state.", "The ground state's Fermi level lies about 0.5 eV above a gap of about 1.4 eV, with 2 electrons between them for every 24 atoms.", "The crystal comes out as a metal with its U, which suits insulators: a U favours moments, and an order of charges or orbitals that would open a gap can be missed."]}, "run_times": {"this_property": ["r²SCAN+U single point with band energies, 7 runs (24 atoms, 486 k-points, spin-polarised): from 38 s (bands at 30 k-points) to 2.9 min (bands at 320 k-points) on 16 vCPUs (AMD EPYC), summing to 14 min.", "BoltzTraP2, band interpolation and Boltzmann transport, 4 runs (24 atoms, 6 bands): from 3 s (30 irreducible k-points) to 6 s (448 irreducible k-points) on 4 vCPUs (AMD EPYC), summing to 16 s.", "Together these used 3.7 vCPU-hours."]}}